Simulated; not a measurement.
{"material": "amorphous Al₆₀Hf₂₈Si₁₂ oxynitride with 30% N", "nominal_atomic_percent": {"Al": 24.21, "Hf": 11.3, "N": 17.89, "O": 41.75, "Si": 4.84}, "how_its_cells_were_made": "The learned potential PET-MAD-S 1.6 cooled 6 melts of about 100 atoms (starting temperature 3800 to 4500 K) at 84 to 99 K/ps, with its pressure corrected to DFT's, to 45% of their starting temperature, and then to 300 K in a few ps. VASP, in r²SCAN+rVV10 without spin, then relaxed each glass's atoms and volume at 0 K. Springs kept the hot anions from pairing. So fast a quench leaves more disorder than a real glass has, and the composition may really crystallise or unmix.", "cell": "Number 4 of 6. One cell's values scatter about the glass's.", "atoms_in_the_cell": {"Al": 24, "Hf": 11, "N": 18, "O": 41, "Si": 5}, "structure": {"method": "A learned potential's quench, last relaxed in r²SCAN+rVV10 by our DFT code.", "cubic_cell_side_angstrom": 10.446, "positions_angstrom": {"Al": [[9.71, 7.03, 6.31], [4.75, 2.31, 6.62], [7.56, 5.24, 4.66], [8.69, 2.3, 4.76], [9.77, 6.73, 10.39], [0.66, 2.31, 2.7], [4.26, 5.33, 7.28], [6.36, 3.79, 8.65], [5.23, 2.02, 0.49], [5.6, 6.18, 2.88], [0.27, 4.18, 5.2], [5.91, 2.4, 3.68], [4.54, 4.29, 1.17], [1.22, 5.57, 8.1], [7.09, 5.83, 0.15], [5.64, 9.88, 3.98], [7.35, 0.33, 7.16], [9.96, 1.87, 7.57], [3.1, 9.33, 4.13], [4.74, 8.64, 1.72], [4.17, 4.48, 4.47], [4.1, 8.26, 6.58], [9.29, 0.43, 1.72], [9.21, 5.12, 2.37]], "Hf": [[2.31, 8.11, 9.7], [2.46, 0.23, 1.16], [2.6, 2.93, 9.25], [7.05, 7.24, 7.78], [1.85, 5.24, 1.9], [2.28, 0.26, 6.91], [0.42, 7.89, 3.12], [10.05, 9.58, 8.92], [9.72, 3.54, 10.3], [4.83, 10.38, 8.96], [8.58, 9.6, 4.87]], "N": [[7.64, 6.39, 2.97], [1.45, 3.13, 4.29], [8.62, 10.03, 0.11], [0.6, 2.69, 8.91], [6.55, 8.68, 1.46], [3.69, 1.29, 10.26], [4.31, 2.62, 4.71], [0.66, 5.71, 6.28], [5.13, 6.96, 7.27], [10.04, 8.23, 4.95], [1.48, 6.26, 3.71], [2.47, 0.45, 4.94], [8.06, 7.3, 10.12], [8.65, 0.78, 8.39], [0.19, 3.85, 1.71], [3.43, 9.35, 7.91], [5.67, 0.94, 7.41], [5.35, 3.89, 7.17]], "O": [[6.85, 5.47, 8.89], [3.83, 9.09, 0.32], [0.32, 8.11, 10.2], [9.32, 4.69, 4.13], [5.25, 3.56, 10.06], [7.5, 9.1, 6.54], [8.06, 6.22, 6.16], [1.92, 9.12, 2.74], [1.95, 7.13, 8.09], [0.55, 0.83, 1.53], [1.49, 10.1, 9.75], [6.4, 0.94, 10.29], [8.32, 0.93, 5.78], [2.79, 4.7, 8.25], [2.56, 1.75, 2.56], [6.61, 0.82, 3.76], [0.34, 0.27, 7.25], [8.98, 9.11, 2.66], [6.42, 9.0, 9.11], [6.95, 8.68, 4.05], [2.6, 7.94, 5.48], [5.63, 5.7, 1.14], [9.49, 1.43, 3.4], [3.11, 1.97, 7.44], [4.61, 9.3, 5.23], [2.88, 3.96, 0.58], [7.84, 2.95, 9.25], [9.74, 2.96, 6.13], [10.21, 6.5, 1.71], [10.41, 5.39, 9.39], [2.39, 6.66, 0.65], [9.48, 7.95, 7.81], [3.81, 4.89, 2.77], [3.28, 5.42, 5.67], [4.54, 7.53, 3.01], [8.37, 4.84, 0.8], [4.3, 10.05, 2.77], [5.41, 2.85, 2.03], [8.73, 1.92, 0.79], [5.75, 5.29, 4.4], [7.28, 3.32, 4.41]], "Si": [[1.97, 6.4, 5.29], [7.58, 8.06, 2.66], [7.42, 8.82, 0.0], [2.72, 1.97, 4.23], [7.98, 1.24, 9.89]]}}, "density": {"method": "The volume that VASP's r²SCAN+rVV10 gave after the learned potential's quench.", "known_error": "It was 4% from the measured density (root mean square) in 45 oxide glasses and dense films.", "g_per_cm3": 5.33}, "thermal_conductivity": {"method": "Calculated by the harmonic theory of Allen and Feldman, in r²SCAN+rVV10 without spin, by our plane-wave PAW DFT code. That relaxed the cell's atoms again at its volume, to 0.003 eV/Å, and found its force constants by perturbation theory, at 500 eV and Γ. They were interpolated to 4×4×4 wavevectors, with the long-ranged forces of the Born charges. A mode's diffusivity sums its couplings to the others by the heat flux, and we gave that sum's delta function a Gaussian's standard deviation of 1.5 meV, which is four spacings of the lower half of the modes. The modes have Bose–Einstein statistics, and the structure is frozen at every temperature. Anharmonicity, the long free paths of sound waves, any electrons' heat and a film's interfaces are left out.", "known_error": "It usually reads low, and it failed its check on films. For about 55 bulk oxide glasses at room temperature, it gave a median 0.8 of the measured value, and 0.65 to 1.1 for eight in ten. About a quarter of those were measured as diffusivities, which we multiplied by our own heat capacities. For 19 oxide and nitride films the median was 0.8 too, but that range was 0.5 to 1.6, and it predicted the changes between one laboratory's films no better than assuming none. In–Zn and In–Ga–Zn oxides read 0.45 to 0.75, and no oxide of Hf or Zr could be checked. Other temperatures are nearly unchecked, and the cold values can be much lower still, as Si₃N₄'s was at 100 K.", "at_300_k_w_per_m_k": 0.948, "along_x_y_and_z_at_300_k_w_per_m_k": [0.943, 0.977, 0.923], "by_temperature_w_per_m_k": {"100 K": 0.375, "150 K": 0.578, "200 K": 0.737, "250 K": 0.858, "300 K": 0.948, "400 K": 1.07, "500 K": 1.14, "600 K": 1.18}}, "dielectric_response": {"method": "Perturbation theory in r²SCAN+rVV10 by our DFT code, on a shifted 2×2×2 mesh, with the ions' part from the harmonic modes at Γ. One soft mode can dominate that part in a cell.", "known_error": "These weren't themselves checked against measurements. In 356 oxide cells both constants were a median 2% above those of a method in VASP, whose static constant erred by about 25% against measured oxides. That one was 1.6 to 1.8 times too high for five of nine films with much La or Zr, and only 0.4 to 0.6 of the four highest measured constants, those of Nb₂O₅, SrTa₂O₆, LaLuO₃ and a bismuth borate.", "electronic_dielectric_constant": 3.83, "static_dielectric_constant": 12.2, "mean_born_charges_e": {"Al": 2.86, "Hf": 4.47, "N": -2.52, "O": -2.16, "Si": 3.26}}, "run_times": ["r²SCAN+rVV10 relaxation, perturbation theory with a field and Allen–Feldman sums in our DFT code (99 atoms): 450 s on 16 vCPUs (AMD EPYC)."]}